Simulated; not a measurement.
{"formula": "PdPt2Cu3", "space_group": "P4/mmm", "property": "relaxed structure and formation energy", "method": {"name": "r²SCAN", "program": "dft", "known_error": "On alloys and other crystals with few anions or none in our tests, it missed measured formation enthalpies by 0.05 eV per atom and volumes by 1.5% on average. Its competing phases and elements may have used any of our builds. Put on one zero, their energies agreed within 0.13 meV per atom in nine of ten, but about one magnetic run in fifty ended in another state."}, "notes": ["A learned potential took the relaxation's first steps, and DFT finished it. No distortion of lower symmetry was looked for, except any that an order of spins or orbitals brings, so the crystal may be unstable against one.", "The values with spin–orbit coupling rest on a further run, with no atom moved. All the others leave it out.", "The hull is built from a list of measured and predicted phases of these elements, in the same method. Most of those were relaxed by a learned potential and then loosely by DFT, which in a few left the potential's cell as it was.", "In our tests the cohesive energies of 22 transition metals missed by 0.4 eV per atom on average, and a compound carries its elements' errors in proportion.", "The states at the Fermi level are averaged over about 0.1 eV.", "A label such as Cu1 counts that element's sites, in the structure's order.", "The formation energy is relative to fcc Pd (ferromagnetic in r²SCAN, unlike the real metal; the moments lower that metal by about 10 meV per Pd atom), fcc Pt and fcc Cu.", "Our list of phases has no other structure of this formula, so none was compared."], "values": {"formation_energy_eV_per_atom": -0.14, "energy_above_hull_meV_per_atom": 24, "cohesive_energy_eV_per_atom": 4.66, "band_gap_eV": 0.0, "states_at_fermi_level_per_eV_per_atom": 0.65, "unenhanced_sommerfeld_coefficient_mJ_per_K2_per_mol_of_atoms": 1.53, "density_g_per_cm3": 14.19, "volume_Å3_per_atom": 13.41, "magnetic_order": "none", "formation_energy_with_spin_orbit_eV_per_atom": -0.13, "band_gap_with_spin_orbit_eV": 0.0, "states_at_fermi_level_with_spin_orbit_per_eV_per_atom": 0.68, "dimensions_of_bonding": 3, "is_polar": false, "nearest_neighbours_Å": {"Pd–Cu": 2.62, "Pt–Cu": 2.63}, "neighbours": {"Pd": "8 Cu at 2.62 Å and 4 Pd at 2.76 Å [cuboctahedron]", "Pt": "8 Cu (4 at 2.63 and 4 at 2.64 Å) and 4 Pt at 2.76 Å [cuboctahedron]", "Cu1": "8 Pt at 2.64 Å and 4 Cu at 2.76 Å [cuboctahedron]", "Cu2": "4 Pd at 2.62 Å, 4 Pt at 2.63 Å and 4 Cu at 2.76 Å [cuboctahedron]"}, "shortest_distances_of_other_pairs_Å": {"Pd–Pt": 3.51}, "lowest_mixture_of_other_formulas": [{"formula": "PtCu", "space_group": "R-3m", "share_of_atoms": 0.667, "formation_energy_eV_per_atom": -0.184, "structure_is_from": "the Materials Project"}, {"formula": "PdCu", "space_group": "Pm-3m", "share_of_atoms": 0.333, "formation_energy_eV_per_atom": -0.124, "structure_is_from": "the Materials Project"}], "energy_above_that_mixture_meV_per_atom": 24}, "structure": {"cell": {"a": 2.758, "c": 10.573}, "sites": [["Pd", "1a", 0, 0, 0], ["Pt", "2g", 0, 0, 0.3321], ["Cu", "1d", 0.5, 0.5, 0.5], ["Cu", "2h", 0.5, 0.5, 0.1657]], "relaxed_in": "r²SCAN", "before_relaxation": {"source": "a calculated one from the Alexandria database", "space_group": "P4/mmm", "cell": {"a": 2.763, "c": 10.903}, "sites": [["Pd", "1a", 0, 0, 0], ["Pt", "2g", 0, 0, 0.3328], ["Cu", "1d", 0.5, 0.5, 0.5], ["Cu", "2h", 0.5, 0.5, 0.1663]]}}, "notes_on_the_results": {"notes": ["No lower state came from starting with parallel or opposed spins."]}, "run_times": {"relaxation_and_ground_state": ["The learned potential PET-MAD, first guess at the structure, which DFT may not use (6 atoms): 16 s on 4 vCPUs (AMD EPYC).", "r²SCAN single point, 11 runs: from 8 s (6 atoms, 392 k-points, light settings) to 26 s (12 atoms, 200 k-points, spin-polarised, light settings) on 4 vCPUs (AMD EPYC), summing to 2.7 min.", "r²SCAN relaxation (6 atoms, 484 k-points, 6 steps): 18 s on 4 vCPUs (AMD EPYC).", "r²SCAN relaxation (6 atoms, 1,176 k-points, 5 steps): 10 s on 16 vCPUs (AMD EPYC).", "r²SCAN single point with band energies (6 atoms, 588 k-points, bands at 255 k-points): 16 s on 4 vCPUs (AMD EPYC).", "r²SCAN single point with density of states (6 atoms, 363 k-points, 2,904-point k-mesh for the density of states): 14 s on 4 vCPUs (AMD EPYC).", "r²SCAN+SOC single point with density of states (6 atoms, 363 k-points, 2,904-point k-mesh for the density of states): 18 s on 16 vCPUs (AMD EPYC).", "Together these used 22 vCPU-minutes."]}}